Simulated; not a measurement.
{"formula": "TiSe2", "space_group": "R-3m", "property": "one free layer's structure and bands, and the energy to peel it off the crystal", "method": {"name": "r²SCAN+rVV10", "program": "dft", "known_error": "In our tests its exfoliation energies lay within the wide scatter of measurements for three crystals and 35% under the one measurement for a fourth, and of gapless layers only graphene has been compared, whose work function it put 0.3 eV too low."}, "notes": ["The layer's values leave out spin–orbit coupling.", "The shortest contact between the crystal's layers is Se–Se.", "The layer was relaxed with about 14 Å of vacuum between its images, keeping its symmetry, and wasn't tested for distortions or unstable vibrations. Its cell is converged to about 0.3% by its stress, with any steps made between relaxations in fixed cells.", "The space group and the ground state are the bulk crystal's, as are the sizes of the errors in the later notes, though their warnings about the method hold for the layer too."], "caution": "Some of these results are doubtful; see the notes after them.", "values": {"exfoliation_energy_meV_per_Å2": 13.5, "exfoliation_energy_meV_per_atom": 49, "exfoliation_energy_from_a_better_stacking_meV_per_Å2": 21.8, "layer_band_gap_eV": 0.0, "layer_band_overlap_eV": 0.24, "layer_work_function_eV": 5.46, "layer_magnetic_order": "none", "layer_thickness_between_outermost_nuclei_Å": 3.04, "layer_strain_when_freed_percent": 0.0, "layer_spacing_in_the_crystal_Å": 6.69, "shortest_contact_between_layers_Å": 3.65}, "structure": {"free_layer": {"layer_group_in_its_standard_setting": "p-3m1", "cell": {"a": 3.541, "b": 3.541, "gamma": 120.0}, "columns": ["element", "x", "y", "height_Å"], "atoms": [["Ti", 0.0, 0.0, 0.0], ["Se", 0.6667, 0.3333, -1.522], ["Se", 0.3333, 0.6667, 1.522]], "relaxed_in": "r²SCAN+rVV10"}, "bulk_crystal": {"cell": {"a": 3.541, "c": 20.071}, "sites": [["Ti", "3a", 0, 0, 0], ["Se", "6c", 0, 0, 0.4091]], "relaxed_in": "r²SCAN+rVV10", "starting_structure": "a calculated one from the Alexandria database"}}, "ground_state": {"method": "r²SCAN+rVV10", "program": "dft", "energy_above_hull_meV_per_atom": 30, "magnetic_order": "none"}, "notes_on_the_results": {"notes": ["By an estimate from runs of rigid layers, the crystal would gain 8.3 meV/Å² by sliding its layers to another stacking.", "The layer's bands overlap only slightly, and the method makes gaps too narrow, so the real layer may have one.", "The remaining notes are on the crystal's structure and ground state.", "The crystal lies 30 meV per atom above another structure of this formula, in space group P-3m1."]}, "run_times": {"this_property": ["r²SCAN+rVV10 single point, 10 runs (3 atoms): from 5 s (256 k-points, cell with vacuum) to 26 s (2,560 k-points) on 4 vCPUs (AMD EPYC), summing to 2.6 min.", "r²SCAN+rVV10 single point, 15 runs (3 atoms, 2,560 k-points): 9 to 16 s each on 16 vCPUs (AMD EPYC), summing to 3.2 min.", "r²SCAN+rVV10 relaxation in a fixed cell, 2 runs (3 atoms, 256 k-points, cell with vacuum): 7 s (4 steps) and 8 s (2 steps) on 4 vCPUs (AMD EPYC).", "r²SCAN+rVV10 single point with band energies, 2 runs (3 atoms, 256 k-points, cell with vacuum): 8 s (bands at 33 k-points) and 17 s (bands at 168 k-points) on 4 vCPUs (AMD EPYC).", "r²SCAN+rVV10 single point with band energies (3 atoms, 256 k-points, bands at 437 k-points, cell with vacuum): 8 s on 16 vCPUs (AMD EPYC).", "Together these used 67 vCPU-minutes."]}}